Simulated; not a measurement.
{"formula": "CsTlSnCl4", "space_group": "I4mm", "property": "orbital make-up of the electronic states", "method": {"name": "r²SCAN+rVV10, with Löwdin's projections of the states", "program": "our DFT code", "known_error": "In our tests on 61 crystals, our DFT code and VASP agreed within 0.05 eV on a centre and 1 point on a share nine times in ten, but another choice of orbitals often changes a share by 10 to 60% of itself, and typically moves a centre by 0.1 eV, or by 0.3 for an early metal's d and 0.7 for a metal's p."}, "notes": ["Our DFT code projects the states on free atoms' orbitals, made orthogonal by Löwdin's method, and our own script averages over energy, so counts and shares are approximate.", "A shell's centre is the mean energy of the middle 80% of its filled states, over all its element's atoms, and its marks are the means around their 10% and 90% points. Its count includes its share of the bonds, so a formally empty shell has one too.", "Energies are from the valence-band top, and states are counted down to −17 eV. A shell may have gaps between its marks, so its centre is a mean and needn't be a level. Weight in a distant band can pull a mark far out, and the centre too.", "The shares of the highest filled and the lowest empty state are means over any states that are degenerate with them. Those within 0.3 eV can differ, since a flatter band nearby can outweigh that state.", "The rest of the states lies in shells that aren't named, such as most elements' outer s, or in no orbital, as between the atoms. Most metals' empty p shells aren't projected on, so their neighbours' counts and shares take in part of that weight.", "The empty d shell of Cs isn't projected on, so the other atoms' shares take in part of that weight.", "These states are calculated without spin–orbit coupling, which would split Cs 5p, Sn 5p and Tl 6p.", "The remaining notes are on the crystal's structure and ground state.", "Without spin–orbit coupling, the gap in r²SCAN+rVV10 of a halide of Tl or Pb is typically about 10% too narrow.", "With spin–orbit coupling a gap in r²SCAN+rVV10 is usually too narrow, so it needn't be nearer the real one than the gap without."], "structure": {"cell": {"a": 5.461, "c": 16.544}, "sites": [["Cs", "2a", 0, 0, 0], ["Tl", "2a", 0, 0, 0.2797], ["Sn", "2a", 0, 0, 0.6415], ["Cl", "2a", 0, 0, 0.455], ["Cl", "2a", 0, 0, 0.7991], ["Cl", "4b", 0, 0.5, 0.148]], "relaxed_in": "r²SCAN+rVV10", "starting_structure": "a calculated one from the Alexandria database"}, "values": {"filled_shells": {"Cs 5p": {"electrons_per_atom": 6.0, "centre_eV": -8.72, "lower_mark_eV": -8.8, "upper_mark_eV": -8.6}, "Tl 6s": {"electrons_per_atom": 2.0, "centre_eV": -5.25, "lower_mark_eV": -6.0, "upper_mark_eV": -2.7}, "Tl 6p": {"electrons_per_atom": 0.6, "centre_eV": null, "lower_mark_eV": null, "upper_mark_eV": -2.6}, "Sn 5s": {"electrons_per_atom": 1.9, "centre_eV": -5.51, "lower_mark_eV": -9.8, "upper_mark_eV": -1.0}, "Sn 5p": {"electrons_per_atom": 1.4, "centre_eV": null, "lower_mark_eV": null, "upper_mark_eV": -2.4}, "Cl 3p": {"electrons_per_atom": 5.5, "centre_eV": -3.6, "lower_mark_eV": -5.5, "upper_mark_eV": -2.6}}, "shares_within_0.3_eV_of_the_valence_band_top_percent": {"Cl 3p": 48, "Sn 5s": 38, "Sn 5p": 9, "Tl 6p": 2, "Tl 6s": 1, "the rest": 3}, "shares_within_0.3_eV_of_the_conduction_band_bottom_percent": {"Sn 5p": 75, "Cl 3p": 6, "Tl 6p": 3, "the rest": 15}, "shares_of_the_highest_filled_state_percent": {"Cl 3p": 50, "Sn 5s": 40, "Sn 5p": 6, "Tl 6p": 2, "Tl 6s": 1, "the rest": 2}, "shares_of_the_lowest_empty_state_percent": {"Sn 5p": 81, "Cl 3p": 3, "the rest": 16}}, "ground_state": {"method": "r²SCAN+rVV10", "program": "our DFT code", "energy_above_hull_meV_per_atom": 78, "magnetic_order": "none"}, "notes_on_the_results": {"notes": ["Part of Tl 6p lies far down, among the s bands, which pull its lower mark down to −16.0 eV, and can pull its centre too, which comes out at −5.85 eV, so neither is given as a value.", "Part of Sn 5p lies far down, among the s bands, which pull its lower mark down to −16.2 eV, and can pull its centre too, which comes out at −6.61 eV, so neither is given as a value.", "The highest energy at which Cs 5p holds most of the states is −8.63 eV, and the next band begins 0.05 eV above that."]}, "run_times": {"this_property": ["Our DFT code, r²SCAN+rVV10 single point with density of states (7 atoms, 5×5×5 k-mesh, 11×11×11 k-mesh for the density of states): 24 s on 16 vCPUs (Intel Xeon)."]}}